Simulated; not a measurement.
{"formula": "Cd3(BO3)2", "space_group": "Pnnm", "property": "large polarons", "method": {"name": "r²SCAN, by Fröhlich's model and Feynman's solution of it, from the band masses, the Born charges and the vibrations at Γ", "program": "dft", "known_error": "In our tests on six simple semiconductors and halides, the electrons' coupling lay within 20% of the value that follows from measurements in five (listed by Devreese, arXiv:cond-mat/0004497) and was half of it in CuCl (whose measured phonon we took from memory), and holes, edges of d or f bands and compounds of Pb, Bi or Po weren't tested."}, "notes": ["Masses are in electron masses, at the polar phonons' energy from each band edge, and α is the Fröhlich coupling. The model leaves out short-range forces, which can trap a carrier whatever its α.", "The remaining notes are on the crystal's structure and ground state.", "The gap of an oxide of Zn, Cd, In or tetravalent Sn in r²SCAN is often half the real one."], "structure": {"cell": {"a": 4.789, "b": 5.994, "c": 9.033}, "sites": [["Cd", "2a", 0, 0, 0], ["Cd", "4f", 0, 0.5, 0.1886], ["B", "4g", 0.4655, 0.2594, 0], ["O", "4g", 0.2576, 0.6803, 0], ["O", "8h", 0.1793, 0.7179, 0.3692]], "relaxed_in": "r²SCAN", "starting_structure": "a measured one from the Crystallography Open Database"}, "values": {"electron_frohlich_coupling": 1.88, "electron_polaron_binding_meV": 102, "electron_polaron_mass_m_e": 0.54, "hole_frohlich_coupling": 3.88, "hole_polaron_binding_meV": 219, "hole_polaron_mass_m_e": 4.6, "mean_longitudinal_polar_phonon_meV": 53}, "ground_state": {"method": "r²SCAN", "program": "dft", "energy_above_hull_meV_per_atom": 0, "magnetic_order": "none"}, "notes_on_the_results": {"notes": ["ε∞ is 3.51 and ε₀ is 9.54, and 1/ε∞ − 1/ε₀, as a mean over directions, is 0.180. The longitudinal polar modes that screen most lie between 39 and 161 meV. One mean stands for them only roughly.", "Electrons, at Γ: the conductivity mass is 0.38, and α uses ⟨√m⟩² = 0.38. Summed over the polar modes, α is 1.88, and with a mean phonon of 53 meV the length √(ħ/2mω) is 13.8 Å. The polaron is bound by 102 meV, and its mass is 0.54.", "Holes, at Γ: the conductivity mass is 1.4, and α uses ⟨√m⟩² = 1.6. Summed over the polar modes, α is 3.88, and with a mean phonon of 53 meV the length √(ħ/2mω) is 6.6 Å. The polaron is bound by 219 meV, and its mass is 4.6. With the band's anisotropy, the coupling is taken to add to the polaron's mass as α = 4.56 would in a round band. By direction and band, the masses run from about 0.77 to 3.5 or more, so one mass stands for them only roughly."]}, "run_times": {"this_property": ["r²SCAN DFPT Γ-point phonons, permittivity and Born charges with their ground state (22 atoms, 72 k-points, further k-points of its own for the field's response): 86 s on 16 vCPUs (AMD EPYC).", "r²SCAN single point with band energies (22 atoms, 36 k-points, bands at 56 k-points): 7 s on 16 vCPUs (AMD EPYC).", "Together these used 25 vCPU-minutes."]}}